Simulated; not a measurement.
{"formula": "AgInI4", "space_group": "I-4", "property": "refractive index and optical absorption", "method": {"name": "r²SCAN with spin–orbit coupling, by independent particles, with the shift that would give HSE06's gap without the coupling, and without excitons, local fields or phonons", "program": "dft", "known_error": "In our tests it missed 15 measured gaps of compounds of Tl, Pb or Bi by 0.4 eV on average, mostly too low, and eight refractive indices were 4% too high."}, "notes": ["Each transition is smeared by 0.1 eV, which limits how well an onset is placed.", "The onsets share the error of HSE06's gap. In our tests on 80 compounds of Cu or Ag, HSE06 missed the measured gap by 0.35 eV on average, and was usually too narrow.", "The remaining notes are on the crystal's structure and ground state.", "r²SCAN+rVV10 puts Cu's and Ag's filled d levels too high, so such a compound's gap is typically 1 to 2 eV too narrow, and can close.", "With spin–orbit coupling a gap in r²SCAN+rVV10 is usually too narrow, so it needn't be nearer the real one than the gap without."], "structure": {"cell": {"a": 6.283, "c": 12.161}, "sites": [["Ag", "2a", 0, 0, 0], ["In", "2c", 0, 0.5, 0.25], ["I", "8g", 0.2378, 0.2261, 0.3757]], "relaxed_in": "r²SCAN+rVV10", "starting_structure": "a calculated one, made by putting other elements into a structure from the Materials Project or the Crystallography Open Database and relaxing it with the learned potential PET-OMat"}, "values": {"refractive_index_at_long_wavelengths": 2.14, "electronic_permittivity": 4.59, "refractive_index_at_589_nm": 2.28, "refractive_index_at_589_nm_by_polarisation": {"across c": 2.28, "along c": 2.29}, "birefringence_at_long_wavelengths": 0.006, "birefringence_at_589_nm": 0.007, "abbe_number": null, "onset_of_direct_absorption_at_1_per_μm_eV": 2.58, "onset_above_band_gap_eV": 0.03, "onset_of_direct_absorption_at_10_per_μm_eV": 3.15, "direct_absorption_at_589_nm_per_μm": 0, "efficiency_of_an_ideal_solar_cell_0.5_μm_thick_by_direct_absorption_percent": 10.7}, "ground_state": {"method": "r²SCAN+rVV10", "program": "dft", "energy_above_hull_meV_per_atom": 0, "magnetic_order": "none"}, "notes_on_the_results": {"notes": ["Every transition is moved up by 0.58 eV, which without the coupling would make the least direct gap 2.82 eV, as in HSE06. The coupling narrows r²SCAN's least direct gap by 0.27 eV, to 1.97 eV, which the shift makes 2.55 eV. It narrows r²SCAN's band gap by 0.27 eV, and the same change turns the 2.82 eV in HSE06 into 2.55 eV.", "The polarisations' onsets lie close together: their spread, from where one reaches 1 per μm to where all do, is 0.03 eV.", "Up to 10 eV, the mean ε₂, smoothed by 0.1 eV, has peaks of 5.4 at 6.4 eV and 6.0 at 8.3 eV.", "The mean index rises by 0.1860 from 656 to 486 nm, for an Abbe number of 6.9, which doesn't count, since the crystal absorbs at or near those wavelengths.", "Sunlight (AM1.5G) offers 5.7 mA/cm² above the band gap of 2.55 eV, of which a film 500 nm thick on a mirror, with no reflection at its front, absorbs 5.2. With only the radiative loss of a perfect absorber with that gap, a film's efficiency would be 10.7%.", "Without the coupling, by the same functional and shift, absorption would reach 1 per μm at 2.83 eV, which is 0.01 eV above its band gap of 2.82 eV; the index at 589 nm would be 2.25; the Abbe number would be 10.2; a film's efficiency would be 6.5%."]}, "run_times": {"this_property": ["r²SCAN single point, 2 runs (6 atoms): 8 s (36 k-points) and 10 s (144 k-points) on 4 vCPUs (Intel Xeon).", "r²SCAN single point with band energies, 2 runs (6 atoms, 36 k-points): 8 s (bands at 3 k-points) and 21 s (bands at 62 k-points) on 4 vCPUs (Intel Xeon).", "HSE06 single point with band energies (6 atoms, 4×4×4 k-mesh, bands at 2 k-points): 18 s on 16 vCPUs (AMD EPYC).", "r²SCAN+SOC single point with band energies (6 atoms, 36 k-points, with a search for the band edges over many further k-points): 21 s on 16 vCPUs (Intel Xeon).", "r²SCAN+SOC single point with independent-particle optics (6 atoms, 4×4×4 k-mesh, 16×16×16 k-mesh for the optics, 182 bands): 8.4 min on 16 vCPUs (AMD EPYC).", "r²SCAN single point with independent-particle optics (6 atoms, 4×4×4 k-mesh, 16×16×16 k-mesh for the optics, 91 bands): 1.8 min on 16 vCPUs (Intel Xeon).", "r²SCAN single point with independent-particle optics (6 atoms, 75 k-points, 91 bands, k·p interpolation between the k-points): 47 s on 4 vCPUs (AMD EPYC).", "Together these used 3.0 vCPU-hours."]}}